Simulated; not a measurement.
{"formula": "GaMo4Te4Se4", "space_group": "F-43m", "property": "surface energy and band edges", "of": {"face": "(1 0 0)", "termination": "Te2Se2, with 2 Mo at 0.43 Å beneath it as cut"}, "method": {"name": "r²SCAN on a slab, with HSE06 for the band edges that are marked so", "program": "dft", "known_error": "Magnets with a gap are untested, and on ten faces of other crystals ionisation energies were on average 0.8 eV too low in r²SCAN and 0.4 eV off in HSE06, and up to 1.7 and 1.1 too low."}, "notes": ["The slab was started in the crystal's magnetic order, and no other was tried at the face.", "The band edges are the crystal's own, and leave out the face's states in the gap.", "The cut breaks 6.9 Mo–Te (2.93 to 2.97 Å) bonds per nm², for the two new faces together.", "The slab's atoms weren't shaken in DFT, so any distortion that orders the orbitals at the face may have been missed. In our tests with a U on six faces whose ions have a choice of orbitals, shaking lowered two surface energies, by 12 and 23%.", "The slab is bare and stoichiometric. A learned potential (PET-OMat) chose its cut and starting positions, from which r²SCAN relaxed it, with its middle held. A reconstruction may have been missed.", "The values leave out spin–orbit coupling.", "The remaining notes are on the crystal's structure and ground state.", "r²SCAN can choose the wrong magnetic order, or give one to a crystal that really has none."], "caution": "The crystal's structure or ground state is in some doubt; see the notes after the results.", "structure": {"cell": {"a": 10.74}, "sites": [["Ga", "4a", 0, 0, 0], ["Mo", "16e", 0.405, 0.405, 0.405], ["Te", "16e", 0.1372, 0.1372, 0.1372], ["Se", "16e", 0.6304, 0.6304, 0.6304]], "relaxed_in": "r²SCAN", "starting_structure": "a calculated one from the Materials Project", "slab": {"atoms": 39, "thickness_A": 16.1, "surface_cell": {"a": 7.6, "b": 7.6, "gamma": 90.2}}}, "values": {"surface_energy_J_per_m2": 0.32, "ionisation_energy_eV": 5.19, "electron_affinity_eV": 4.85, "ionisation_energy_hse06_eV": 5.44, "electron_affinity_hse06_eV": 4.59, "gap_at_face_eV": 0.21, "filled_surface_states_above_valence_top_eV": 0.13, "tensile_surface_stress_averaged_over_directions_N_per_m": 1.0, "outer_atoms_move_out_from_slab_middle_A": {"Se": -0.01, "Te": 0.1}}, "ground_state": {"method": "r²SCAN", "program": "dft", "energy_above_hull_meV_per_atom": 0, "magnetic_order": "ferromagnetic", "kind_of_order_is_decided_in_this_method": false}, "notes_on_the_results": {"notes": ["The remaining notes are on the crystal's structure and ground state.", "The magnetic order is undecided, since the lowest states are too close to rank with confidence.", "A distortion to a lower symmetry strains the crystal by up to 0.9% and shifts atoms by up to 0.05 Å, which is averaged out in the structure that is given.", "In r²SCAN, a gap as narrow as this crystal's is often half the real one, or less."]}, "run_times": {"this_property": ["The learned potential PET-OMat, first guess at the structure, which DFT may not use (13 atoms): 26 s on 4 vCPUs (AMD EPYC).", "The learned potential PET-OMat, screening and relaxations of candidate slabs, 3 runs (at most 96 atoms): from 2.1 min (1 face) to 6.2 min (8 faces) on 16 vCPUs (AMD EPYC), summing to 11 min.", "r²SCAN relaxation in a fixed cell (26 atoms, 9 k-points, spin-polarised, cell with vacuum, 7 steps): 6 s on one H100 GPU.", "r²SCAN single point, 18 runs (spin-polarised): from 24 s (26 atoms, 9 k-points, cell with vacuum) to 13 min (78 atoms, 12 k-points, cell with vacuum) on 16 vCPUs (AMD EPYC), summing to 63 min.", "r²SCAN single point, 2 runs (13 atoms, spin-polarised): 68 s (112 k-points) and 69 s (96 k-points) on 4 vCPUs (AMD EPYC).", "r²SCAN single point, 2 runs (78 atoms, 40 k-points, spin-polarised, cell with vacuum): 21 to 45 min each on 32 vCPUs (Intel Xeon).", "r²SCAN relaxation in a fixed cell, 6 runs (spin-polarised, cell with vacuum): from 77 s (26 atoms, 9 k-points, 9 steps) to 10 min (78 atoms, 6 k-points, 12 steps) on 16 vCPUs (AMD EPYC), summing to 22 min.", "r²SCAN relaxation in a fixed cell (78 atoms, 15 k-points, spin-polarised, cell with vacuum, 5 steps): 4.8 min on 32 vCPUs (AMD EPYC).", "r²SCAN single point with band energies, 2 runs (spin-polarised, cell with vacuum): 1.9 min (39 atoms, 16 k-points, bands at 13 k-points) and 17 min (78 atoms, 40 k-points, bands at 17 k-points) on 16 vCPUs (AMD EPYC).", "r²SCAN single point with band energies, 2 runs (13 atoms, bands at 1 k-point, spin-polarised): 22 s (3×3×3 k-mesh) and 41 s (4×4×4 k-mesh) on 4 vCPUs (AMD EPYC).", "HSE06 single point with band energies, 2 runs (13 atoms, 3×3×3 k-mesh, bands at 2 k-points, spin-polarised): 71 to 82 s each on 16 vCPUs (AMD EPYC).", "PBEsol+U single point, 2 runs (13 atoms, 2×2×2 k-mesh, spin-polarised): 7 s each on 4 vCPUs.", "PBEsol+U search for the lowest filling of the orbitals (13 atoms, 2×2×2 k-mesh, spin-polarised, light settings): 5.9 min on 4 vCPUs (AMD EPYC).", "HSE06 single point, 3 runs (spin-polarised, cell with vacuum): from 2.8 min (26 atoms, 9 k-points) to 15 min (52 atoms, 6 k-points) on 16 vCPUs (AMD EPYC), summing to 21 min.", "Together these used 75 vCPU-hours and 6 s of an H100.", "These runs were for 4 cuts of its faces together."]}}